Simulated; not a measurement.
{"formula": "Sn2(SO4)3", "space_group": "R-3", "property": "lattice thermal conductivity", "of": {"temperature_K": 300}, "method": {"name": "the phonons' Boltzmann equation with three-phonon, four-phonon and isotope scattering, and wave-like tunnelling between branches, on forces from r²SCAN+rVV10", "program": "The DFT code, phono3py 4.13 and FourPhonon 1.3, with our own scripts for the force constants", "known_error": "Our test against measurement left out runs that failed such a check."}, "notes": ["The crystal is taken as perfectly ordered, and any mixing of its elements on one kind of site, as in a solid solution, would usually lower the conductivity, and greatly if their masses differ widely.", "An element's sites are numbered in the order in which the structure lists them.", "Wavevectors q are in the reciprocal axes of the conventional cell.", "The values leave out spin–orbit coupling.", "The remaining notes are on the crystal's structure and ground state.", "The gap in r²SCAN+rVV10 is typically 20 to 30% too narrow, by our tests."], "caution": "Some of these results are doubtful; see the notes after them.", "values": {"conductivity_W_per_m_K": null}, "structure": {"cell": {"a": 8.518, "c": 21.757}, "sites": [["Sn", "6c", 0, 0, 0.1389], ["Sn", "6c", 0, 0, 0.3358], ["S", "18f", 0.008, 0.3286, 0.2504], ["O", "18f", 0.0215, 0.3081, 0.1852], ["O", "18f", 0.0729, 0.8462, 0.0674], ["O", "18f", 0.0754, 0.8558, 0.7191], ["O", "18f", 0.0865, 0.8612, 0.389]], "relaxed_in": "r²SCAN+rVV10", "starting_structure": "a calculated one from the Alexandria database"}, "ground_state": {"method": "r²SCAN+rVV10", "program": "dft", "energy_above_hull_meV_per_atom": 24, "magnetic_order": "none"}, "notes_on_the_results": {"notes": ["The conductivity isn't settled, since much of the heat would pass by tunnelling between modes, which this method overestimates in a crystal of weakly bound layers, chains or molecules.", "The solution itself came to 1.32 W/(m K), as a mean over directions. That and the figures below may be far off, and count as no values. The force constants were fitted to the forces in 48 randomly displaced supercells, with Born charges found by perturbation theory with r²SCAN.", "By direction, the solution came to 1.50 W/(m K) in the plane of a and b, and 0.95 along c. The lowest isn't settled, since much of it is tunnelling between modes, which this method overestimates across weakly bound layers or chains.", "The heat capacity is 2.01 MJ/(m³ K). In displacements as large as classical thermal motion's, the cubic forces are 13% of the harmonic ones. The strongest bonds set that figure, which says little of a loosely held atom. Over all the modes, most of which carry little heat, the phonons' widths are on average 3.9% of their frequencies, and would be 2.5% without four-phonon scattering. Four-phonon collisions make 25% of the scattering of those that carry the heat.", "Half of the heat is carried by phonons below 39 cm⁻¹, and nine tenths below 105, in a spectrum that reaches 1297 and whose widest gap runs from 663 to 940. Half is carried by free paths of over 25 nm, in modes that hold 0.40% of the heat capacity. Half is carried by phonons that are faster than 2.5 km/s, and half by those that live longer than 7.0 ps. These medians follow whichever modes still carry the heat, so more scattering can raise them.", "By frequency, in steps of 25 cm⁻¹ from zero, the shares of the heat are 21, 49, 14, 5, 2, 2, 0, 1 and 1%, with 4% above 225. By branch, counted from the lowest at each wavevector, the first 6 carry 24, 28, 27, 2, 2 and 2%, and the other 96 together 17%.", "These are the 8 modes with the largest shares of the heat on this mesh of 225 wavevectors, each with its number of equivalent wavevectors, its frequency, speed and lifetime, and their joint share: branch 3 at q = (1/5, 0, 0), ×6, 39 cm⁻¹, 4.1 km/s, 10 ps, 9.5%; branch 2 at q = (1/5, 0, 0), ×6, 26 cm⁻¹, 2.8 km/s, 15 ps, 6.7%; branch 1 at q = (1/5, 0, 1/3), ×6, 22 cm⁻¹, 2.9 km/s, 15 ps, 5.3%; branch 3 at q = (1/5, 0, 1/3), ×6, 45 cm⁻¹, 3.9 km/s, 7.1 ps, 4.8%; branch 1 at q = (1/5, 0, 0), ×6, 24 cm⁻¹, 2.5 km/s, 14 ps, 4.6%; branch 3 at q = (0, 1/5, 1/3), ×6, 43 cm⁻¹, 3.8 km/s, 6.9 ps, 4.5%; branch 2 at q = (1/5, 0, 1/3), ×6, 29 cm⁻¹, 2.6 km/s, 12 ps, 3.7%; branch 1 at q = (0, 1/5, 1/3), ×6, 22 cm⁻¹, 2.3 km/s, 15 ps, 3.5%. The modes nearest Γ also stand for the longer waves that the mesh misses, so their shares, and those of the lowest frequencies, depend on the mesh. The four-phonon rates are sampled at random, so the lifetime and share of a mode that is scattered mostly that way can be far off.", "It would be 27% higher without four-phonon scattering, the same with one isotope of each element, and the same by relaxation times. Tunnelling between modes gives 30% of it, or 0.40 W/(m K), which is left out of the shares of the heat above. Our own correction for the longest sound waves, which phono3py's mesh samples poorly, gives 14% of the conductivity. In grains of 100 nm, whose walls scatter every phonon, it is 1.12 W/(m K), or 85% as much. That includes 0.40 W/(m K) of tunnelling, which was calculated again with the walls' scattering added to the modes' widths. Of the heat in those grains, tunnelling aside, half is carried below 42 cm⁻¹ and nine tenths below 131, and the lowest three branches carry 72%. Tunnelling isn't calculated again for the mean values without four-phonon scattering and with one isotope of each element, but is held at 0.40 W/(m K).", "By the fitted force constants, the lowest optical mode at Γ is 70 cm⁻¹, moving the atoms mostly along c, with 85% of its kinetic energy on Sn (85% on Sn1) and 14% on O; and the lowest mode of the waves that double the cell, at q = (0, 1/2, 1), is 33 cm⁻¹, with 44% of its kinetic energy on O (16% on O1 and 12% on O4), 38% on Sn (28% on Sn2 and 10% on Sn1) and 18% on S. Under 40 cm⁻¹ the fit can be off by tens of cm⁻¹, and can hide a weak instability. A mode can be low because its atoms are heavy, so these shares needn't show which atom is held most loosely.", "The widths and the four-phonon share may be too high, and the conductivity too low, since the crystal has stiff bonds, with phonons up to 1297 cm⁻¹, and where such bonds swing, as in a molecular ion, this method can overstate four-phonon scattering.", "A separate calculation of its harmonic spectrum, by frozen waves, found no imaginary mode at its own wavevectors.", "The remaining notes are on the crystal's structure and ground state.", "The crystal's relaxation moved far from the starting structure.", "Learned potentials relaxed some other structures of this formula and put them higher, and DFT didn't calculate them, so one may still be lower."]}, "run_times": {"this_property": ["Drawing of randomly displaced supercells: 4 s on 4 vCPUs (AMD EPYC).", "r²SCAN+rVV10 single point, 52 runs: from 6 s (102 atoms, 2 k-points) to 72 s (136 atoms, 2×2×2 k-mesh) on 16 vCPUs, summing to 23 min.", "r²SCAN DFPT permittivity and Born charges with their ground state (34 atoms, 3×3×3 k-mesh, further k-points of its own for the field's response): 14 s on 16 vCPUs (AMD EPYC).", "phono3py and FourPhonon, phonon Boltzmann transport with three-phonon scattering and randomly sampled four-phonon processes, after a fit of force constants to given forces (34 atoms, 225 three-phonon q-points): 7.1 min on 16 vCPUs (Intel Xeon).", "Together these used 8.2 vCPU-hours."]}}